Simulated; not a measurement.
{"formula": "La6Mg5Ag", "space_group": "Cmmm", "property": "orbital make-up of the electronic states", "method": {"name": "r²SCAN, with Löwdin's projections of the states", "program": "our DFT code", "known_error": "In our tests on 61 crystals, our DFT code and VASP agreed within 0.05 eV on a centre and 1 point on a share nine times in ten, but another choice of orbitals often changes a share by 10 to 60% of itself, and typically moves a centre by 0.1 eV, or by 0.3 for an early metal's d and 0.7 for a metal's p."}, "notes": ["Our DFT code projects the states on free atoms' orbitals, made orthogonal by Löwdin's method, and our own script averages over energy, so counts and shares are approximate.", "A shell's centre is the mean energy of the middle 80% of its filled states, over all its element's atoms, and its marks are the means around their 10% and 90% points. Its count includes its share of the bonds, so a formally empty shell has one too.", "Energies are from the Fermi level, and states are counted down to −12 eV, or −17 for La 5d. A shell may have gaps between its marks, so its centre is a mean and needn't be a level. Weight in a distant band can pull a mark far out, and the centre too.", "Densities of states are of both spins, and are converged to about 5%, except beside narrow peaks and in dips. Those at the Fermi level are averaged over about 0.1 eV, so beside a steep edge they take in its tail.", "The rest of the states lies in shells that aren't named, such as most elements' outer s, or in no orbital, as between the atoms. Most metals' empty p shells aren't projected on, so their neighbours' counts and shares take in part of that weight.", "The d shell of La is wide enough to take in part of the neighbours' states, so its weight in the filled states and at the Fermi level can be too high.", "The f shell of La is empty in the free atom, so its count is mixed in from other states, and its weight in the filled states and at the Fermi level depends much on the projection."], "values": {"filled_shells": {"La 5d": {"electrons_per_atom": 2.7, "centre_eV": -1.16, "lower_mark_eV": -2.8, "upper_mark_eV": -0.2}, "La 4f": {"electrons_per_atom": 0.1, "centre_eV": -0.71, "lower_mark_eV": -2.5, "upper_mark_eV": -0.1}, "Ag 4d": {"electrons_per_atom": 9.8, "centre_eV": -4.78, "lower_mark_eV": -4.8, "upper_mark_eV": -4.7}}, "states_at_the_fermi_level_per_eV_per_atom": 0.92, "mean_states_per_eV_per_atom_in_ranges_from_the_fermi_level": {"−1.5 to 0 eV": 0.89, "−0.3 to 0 eV": 1.01, "0 to 0.3 eV": 1.05, "0 to 1.5 eV": 1.12}, "shares_at_the_fermi_level_percent": {"La 5d": 78, "La 4f": 6, "Ag 4d": 1, "the rest": 15}, "states_at_the_fermi_level_per_eV_per_atom_of_its_element": {"La 5d": 1.43, "La 4f": 0.1, "Ag 4d": 0.098}}, "structure": {"cell": {"a": 5.586, "b": 16.773, "c": 7.9}, "sites": [["La", "4k", 0, 0, 0.2566], ["La", "8n", 0, 0.3377, 0.251], ["Mg", "2b", 0.5, 0, 0], ["Mg", "4i", 0, 0.1692, 0], ["Mg", "4j", 0, 0.1744, 0.5], ["Ag", "2c", 0.5, 0, 0.5]], "relaxed_in": "r²SCAN", "starting_structure": "a calculated one from the Alexandria database"}, "ground_state": {"method": "r²SCAN", "program": "our DFT code", "energy_above_hull_meV_per_atom": 18, "magnetic_order": "none"}, "notes_on_the_results": {"notes": ["Within 1.5 eV of the Fermi level the density of states, per eV and atom and averaged over about 0.1 eV, is highest (2.05) at the upper end of that range. Within 1.5 eV of the Fermi level it is lowest (0.34) at the lower end of that range."]}, "run_times": {"this_property": ["Our DFT code, r²SCAN single point with density of states (12 atoms, 245 k-points, 1,521-point k-mesh for the density of states): 69 s on 16 vCPUs (Intel Xeon)."]}}